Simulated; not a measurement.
{"formula": "Mn(HF2)2", "space_group": "Fddd", "property": "magnetocrystalline anisotropy and orbital moments", "method": {"name": "r²SCAN with spin–orbit coupling, in the projected form, by second variation", "program": "dft", "known_error": "On insulators with first-row d³ or high-spin d⁵ ions in our tests, it missed the measured anisotropy by up to 0.35 meV per magnetic atom. On eight of those in the DFT code, second variation missed by up to 0.13 meV, which was half of that crystal's measured value, and gave the wrong sign for one with a tiny anisotropy. r²SCAN has no unique form for spins that can tilt. On 60 random magnets with small cells, in the DFT code but with older PAW data and coarser k-meshes, the spin–orbit part in its multicollinear form, which we trust less, differed from the projected form's by a median of 21%, and had the other sign for 6. In the projected form, second variation came within 10% of self-consistent runs for 56 of the 58 of those that had both."}, "notes": ["Spin–orbit coupling is added to the collinear state by second variation. In r²SCAN the spin moments within atomic spheres are Mn ±4.36 μB. This calculation leaves out the U, so its moments and gap differ from the ground state's. Without spin–orbit coupling, and on a rough k-mesh, the gap is about 4.7 eV.", "The anisotropy is for 0 K, and includes the dipolar energy.", "The remaining notes are on the crystal's structure and ground state.", "In our tests on five chlorides and bromides, the gap in r²SCAN with a U was up to 1.5 eV too narrow. We have tested no fluoride, whose gap may be several eV too narrow.", "r²SCAN+U can choose the wrong magnetic order, or give one to a crystal that really has none."], "caution": "Some of these results are doubtful; see the notes after them.", "values": {"anisotropy_constant_MJ_per_m3": 0.062, "anisotropy_energy_meV_per_magnetic_atom": 0.025, "easy_axis": "a", "hard_axis": "c", "direction_is_clear_of_the_known_error": false}, "structure": {"origin_choice": 2, "cell": {"a": 5.436, "b": 9.578, "c": 9.992}, "sites": [["Mn", "8a", 0.125, 0.125, 0.125], ["H", "16g", 0.125, 0.125, 0.5054], ["F", "32h", 0.0388, 0.3013, 0.9917]], "relaxed_in": "r²SCAN+U (U = 1.7 eV on Mn)", "starting_structure": "a calculated one, made by putting other elements into a structure from the Materials Project or the Crystallography Open Database and relaxing it with the learned potential PET-OMat"}, "ground_state": {"method": "r²SCAN+U", "program": "dft", "energy_above_hull_meV_per_atom": 0, "magnetic_order": "antiferromagnetic"}, "notes_on_the_results": {"notes": ["In the calculated order, spins are opposed in all of the Mn–Mn pairs at 3.72 Å and in all at 5.35 Å. The real crystal's pattern can be another.", "The easiest direction comes out as a. Spins along b cost 0.0253 meV per magnetic atom more, and along c, the hardest, 0.0368. The barrier between the first two is K = 0.062 MJ/m³. K is less than semilocal functionals usually miss by in an insulator, so which direction is easier isn't settled.", "In meV per magnetic atom, the energy along b less that along a is made of +0.0006 from spin–orbit coupling in second variation and +0.0247 from the dipolar fields between the atoms (without a sample's shape). Half the change in each element's spin–orbit energy is Mn −0.0043, H +0.0000, F +0.0047. That splits what two elements cause together equally between them, and would add up to the first part if second order were exact.", "Orbital moments projected on orthogonalised (Löwdin) atomic orbitals are all under 0.002 μB.", "The dipolar part is summed over the spin density of the run without spin–orbit coupling. It leaves out each atom's field on itself, taking an atom to be all the points that lie nearest to it. With touching spheres as the atoms, it would be +0.0290 meV per magnetic atom, in place of +0.0247.", "In its projected form, r²SCAN sees the spin density only along the direction that is being tested, so a tilt of the spins away from that direction has no exchange field.", "The finest k-mesh has 1,000 points, with a smearing of 0.05 eV. The directions are compared by their free energies at that smearing. The PAW data and the cutoff, of 627 eV, are the defaults of the DFT code."]}, "run_times": {"this_property": ["r²SCAN single point (14 atoms, 5×5×5 k-mesh, spin-polarised): 36 s on 4 vCPUs (Intel Xeon).", "NumPy and SciPy, dipolar sum over the spin density: 19 s on 4 vCPUs (Intel Xeon).", "r²SCAN single point with force-theorem magnetic anisotropy, continued from the converged state (14 atoms, 5×5×5 k-mesh, 10×10×10 k-mesh for the non-self-consistent bands, spin-polarised): 4.9 min on 4 vCPUs (Intel Xeon).", "Together these used 23 vCPU-minutes."]}}